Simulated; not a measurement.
{"formula": "CdAlAsSe", "space_group": "R3m", "property": "Pockels effect", "method": {"name": "r²SCAN perturbation theory for χ⁽²⁾, the Raman tensors and the Born charges, and r²SCAN+rVV10 finite displacements for the vibrations at Γ, in a clamped cell at 0 K and at low optical frequency", "program": "The DFT code, with our own scripts for combining those by Veithen, Gonze and Ghosez's formula", "known_error": "In our tests on ten bulk crystals with gaps over 1.5 eV in r²SCAN, a main entry was typically 16% from the measured one and 0.6 to 1.3 times it, but three or four times off against films of AlN and GaN, and other entries were rougher."}, "notes": ["r is in Voigt's notation, with x along a and z along c. Symmetry gives the entries that aren't listed, and all change sign in the inverted crystal.", "Each largest value is over all polarisations of the light and directions of the field. The field's sense, which isn't given, is the one that makes r positive, and its parts' signs follow that.", "A field E changes the refractive index n by −n³rE/2.", "The remaining notes are on the crystal's structure and ground state.", "The gap in r²SCAN+rVV10 is typically 20 to 30% too narrow, by our tests."], "values": {"largest_r_pm_per_V": 2.68, "largest_n3r_pm_per_V": 53.5, "largest_n3r_over_the_permittivity_along_the_field_pm_per_V": 5.33, "of_the_largest_r": {"light_polarised": "at θ = 64° from z and φ = −30° from x", "field": "at θ = 79° from z and φ = −30° from x", "electrons_part_pm_per_V": 2.54, "ions_part_pm_per_V": 0.13, "clamped_permittivity_along_the_field": 10.1, "vibrations_that_give_most": [{"frequency_cm-1": 345, "part_pm_per_V": -0.5, "kinetic_energy": "74% on Al and 26% on As"}, {"frequency_cm-1": 50, "part_pm_per_V": 0.39, "kinetic_energy": "48% on As, 27% on Cd and 17% on Al"}, {"frequency_cm-1": 169, "part_pm_per_V": 0.27, "kinetic_energy": "64% on Se and 35% on Cd"}]}, "of_the_largest_n3r": {"light_polarised": "along c", "field": "along c", "refractive_index": 2.774, "r_pm_per_V": 2.51, "electrons_part_pm_per_V": 2.77, "ions_part_pm_per_V": -0.26, "vibrations_that_give_most": [{"frequency_cm-1": 212, "part_pm_per_V": -0.34, "kinetic_energy": "72% on As, 16% on Cd and 12% on Se"}, {"frequency_cm-1": 171, "part_pm_per_V": 0.15, "kinetic_energy": "49% on Se and 46% on Cd"}]}, "r_pm_per_V": {"r33": -2.51, "r22": 1.71, "r51": 1.58, "r13": 1.23}, "electrons_parts_pm_per_V": {"r33": -2.77, "r22": 1.76, "r51": 1.33, "r13": 1.41}, "ions_parts_pm_per_V": {"r33": 0.26, "r22": -0.05, "r51": 0.25, "r13": -0.18}, "refractive_indices_for_light_polarised": {"across c": 2.699, "along c": 2.774}}, "structure": {"cell": {"a": 4.104, "c": 20.663}, "sites": [["Cd", "3a", 0, 0, 0], ["Al", "3a", 0, 0, 0.4935], ["As", "3a", 0, 0, 0.1254], ["Se", "3a", 0, 0, 0.6105]], "relaxed_in": "r²SCAN+rVV10", "starting_structure": "a calculated one, made by putting other elements into a structure from the Materials Project or the Crystallography Open Database and relaxing it with the learned potential PET-OMat"}, "ground_state": {"method": "r²SCAN+rVV10", "program": "dft", "energy_above_hull_meV_per_atom": 11, "magnetic_order": "none"}, "notes_on_the_results": {"notes": ["The electrons' response keeps r²SCAN's own gap, which is about 1.7 eV on its k-mesh, though a mesh can miss the band edges. The cell is clamped, as above its acoustic resonances, so the part that a piezoelectric strain adds is left out.", "The ratio of n³r to the clamped permittivity along the field is largest for about the same light and field as r."]}, "run_times": {"this_property": ["r²SCAN DFPT Raman tensors and χ⁽²⁾ with their ground state (4 atoms, 6×6×6 k-mesh, 12×12×12 k-mesh for the density and further k-points of its own for the field's response): 2.4 min on 16 vCPUs (AMD EPYC).", "r²SCAN+rVV10 finite-difference Γ-point phonons with their ground state (4 atoms, 196 k-points): 19 s on 16 vCPUs (AMD EPYC).", "r²SCAN DFPT permittivity and Born charges with their ground state (4 atoms, 196 k-points, 9×9×9 k-mesh for the density and further k-points of its own for the field's response): 51 s on 4 vCPUs (AMD EPYC).", "Together these used 46 vCPU-minutes."]}}